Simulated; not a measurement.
{"formula": "Ba3Sb2", "space_group": "R-3c", "property": "orbital make-up of the electronic states", "method": {"name": "r²SCAN+rVV10, with Löwdin's projections of the states", "program": "our DFT code", "known_error": "In our tests on 61 crystals, our DFT code and VASP agreed within 0.05 eV on a centre and 1 point on a share nine times in ten, but another choice of orbitals often changes a share by 10 to 60% of itself, and typically moves a centre by 0.1 eV, or by 0.3 for an early metal's d and 0.7 for a metal's p."}, "notes": ["Our DFT code projects the states on free atoms' orbitals, made orthogonal by Löwdin's method, and our own script averages over energy, so counts and shares are approximate.", "A shell's centre is the mean energy of the middle 80% of its filled states, over all its element's atoms, and its marks are the means around their 10% and 90% points. Its count includes its share of the bonds, so a formally empty shell has one too.", "Energies are from the valence-band top, and states are counted down to −17 eV. A shell may have gaps between its marks, so its centre is a mean and needn't be a level. Weight in a distant band can pull a mark far out, and the centre too.", "The shares of the highest filled and the lowest empty state are means over any states that are degenerate with them. Those within 0.3 eV can differ, since a flatter band nearby can outweigh that state.", "The empty d shell of Ba is projected on for the shares, and not for the counts.", "The d shell of Ba is wide enough to take in part of the neighbours' states, so its weight in the filled states can be too high.", "These states are calculated without spin–orbit coupling, which would split Ba 5p and Sb 5p.", "The remaining notes are on the crystal's structure and ground state.", "The gap in r²SCAN+rVV10 is typically 20 to 30% too narrow, by our tests."], "caution": "Some of these results are doubtful; see the notes after them.", "values": {"filled_shells": {"Ba 5p": {"electrons_per_atom": 6.0, "centre_eV": -13.27, "lower_mark_eV": -13.4, "upper_mark_eV": -13.1}, "Sb 5s": {"electrons_per_atom": 1.8, "centre_eV": -7.4, "lower_mark_eV": -7.8, "upper_mark_eV": -7.3}, "Sb 5p": {"electrons_per_atom": 5.0, "centre_eV": -0.57, "lower_mark_eV": -1.3, "upper_mark_eV": -0.1}}, "shares_within_0.3_eV_of_the_valence_band_top_percent": {"Sb 5p": 75, "Ba 5d": 21, "the rest": 4}, "shares_within_0.3_eV_of_the_conduction_band_bottom_percent": {"Ba 5d": 30, "Sb 5s": 13, "Sb 5p": 7, "the rest": 50}, "shares_of_the_highest_filled_state_percent": {"Sb 5p": 81, "Ba 5d": 14, "the rest": 5}, "shares_of_the_lowest_empty_state_percent": {"Ba 5d": 24, "Sb 5s": 16, "Sb 5p": 3, "the rest": 56}}, "structure": {"cell": {"a": 8.829, "c": 22.742}, "sites": [["Ba", "18e", 0.2907, 0, 0.25], ["Sb", "12c", 0, 0, 0.1434]], "relaxed_in": "r²SCAN+rVV10", "starting_structure": "a calculated one from the Alexandria database"}, "ground_state": {"method": "r²SCAN+rVV10", "program": "our DFT code", "energy_above_hull_meV_per_atom": 109, "magnetic_order": "none"}, "notes_on_the_results": {"notes": ["The highest energy at which Ba 5p holds most of the states is −13.10 eV, and the next band begins 5.25 eV above that.", "The rest of the states lies in shells that aren't named, such as most elements' outer s, or in no orbital, as between the atoms. At the conduction-band bottom it is so large that the named shells are a poor description. Most metals' empty p shells aren't projected on, so their neighbours' counts and shares take in part of that weight.", "The remaining notes are on the crystal's structure and ground state.", "The crystal lies 109 meV per atom above another structure of this formula, one from our own calculations in space group Pnma."]}, "run_times": {"this_property": ["Our DFT code, r²SCAN+rVV10 single point with density of states, 2 runs (10 atoms, 4×4×4 k-mesh, 8×8×8 k-mesh for the density of states): 30 to 33 s each on 16 vCPUs (Intel Xeon).", "Of these, the runs added for the analysis of the shells (methods run: r²SCAN+rVV10) used 8.8 vCPU-minutes.", "Of these, the runs added for the analysis of the band edges (methods run: r²SCAN+rVV10) used 8.0 vCPU-minutes.", "A calculation may also rest on runs that weren't added for it."]}}